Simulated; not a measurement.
{"formula": "LaScO3", "space_group": "Pnma", "property": "the gap and the moments in HISS, a hybrid with two range separations", "method": {"name": "a middle-range hybrid, starting from the crystal as relaxed in r²SCAN", "program": "dft", "run_in": "HISS", "in_general": "HISS has exact exchange only at middle range (Lucero et al., 2012). Spin–orbit coupling and zero-point motion are left out. Allowing for those, in our tests it usually beat HSE06 in main-group semiconductors above 1.5 eV (tetrahedral ones mostly within 0.3), copper and silver halides, and wide-gap ionic crystals, though there it stays too narrow. Narrower gaps were too wide, and transition-metal oxides' by up to 3 eV. The DFT code gives the levels and the moments, and our own scripts find the band edges among them.", "caveats": ["The authors of HISS fitted its three parameters partly to the band gaps of a small set of solids, and this crystal may have been among them."]}, "notes": ["The DFT code calculated the crystal as relaxed in r²SCAN, with no atom moved, in HISS, which has exact exchange only at middle range, on PBE: at most 36%, where two electrons are 0.8 Å apart, and none where they meet or are far apart."], "structure": {"cell": {"a": 5.796, "b": 8.097, "c": 5.678}, "sites": [["La", "4c", 0.0438, 0.25, 0.4891], ["Sc", "4a", 0, 0, 0], ["O", "4c", 0.4679, 0.25, 0.598], ["O", "8d", 0.2042, 0.5522, 0.7043]], "relaxed_in": "r²SCAN", "starting_structure": "a measured one from the Crystallography Open Database"}, "values": {"band_gap_by_HISS_in_eV": 6.78, "excess_of_the_least_direct_gap_over_the_band_gap_by_HISS_in_eV": 0}, "notes_on_the_results": {"notes": ["Band gap (HISS): 6.78 eV, direct, at Γ. r²SCAN's own gap is 4.50 eV, and direct."]}, "run_times": {"this_calculation": ["HISS single point with band energies (20 atoms, 24 k-points, bands at 6 k-points): 4.4 min on 16 vCPUs (Intel Xeon)."]}}